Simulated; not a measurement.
{"formula": "RbK2P", "space_group": "Fm-3m", "property": "relaxed structure and formation energy", "method": {"name": "r²SCAN+rVV10", "program": "dft"}, "notes": ["A learned potential took the relaxation's first steps, and DFT finished it. No distortion of lower symmetry was looked for, except any that an order of spins or orbitals brings, so the crystal may be unstable against one.", "The hull is built from a list of measured and predicted phases of these elements, in the same method. Most of those were relaxed by a learned potential and then loosely by DFT, which in a few left the potential's cell as it was.", "The formation energy is relative to bcc Rb, bcc K and black P (measured enthalpies usually start from red P or else from white P, which lies higher).", "The gap in r²SCAN+rVV10 is typically 20 to 30% too narrow, by our tests."], "values": {"formation_energy_eV_per_atom": -0.343, "energy_above_hull_meV_per_atom": 4, "cohesive_energy_eV_per_atom": 1.9, "band_gap_eV": 1.61, "gap_is_direct": false, "least_direct_gap_eV": 1.68, "density_g_per_cm3": 2.61, "volume_Å3_per_atom": 30.96, "magnetic_order": "none", "dimensions_of_bonding": 3, "is_polar": false, "nearest_neighbours_Å": {"K–P": 3.43, "Rb–K": 3.43}, "neighbours": {"Rb": "8 K at 3.43 Å and 6 P at 3.96 Å", "K": "4 P at 3.43 Å and 4 Rb at 3.43 Å [KP₄ tetrahedron]", "P": "8 K at 3.43 Å and 6 Rb at 3.96 Å"}, "shortest_distances_of_other_pairs_Å": {"K–K": 3.96}, "lowest_mixture_of_other_formulas": [{"formula": "K3P", "space_group": "P6_3/mmc", "share_of_atoms": 0.5, "formation_energy_eV_per_atom": -0.36, "structure_is_from": "the Materials Project"}, {"formula": "Rb2KP", "space_group": "P6_3/mmc", "share_of_atoms": 0.5, "formation_energy_eV_per_atom": -0.334, "structure_is_by_analogy": true}], "energy_above_that_mixture_meV_per_atom": 4}, "structure": {"cell": {"a": 7.912}, "sites": [["Rb", "4a", 0, 0, 0], ["K", "8c", 0.25, 0.25, 0.25], ["P", "4b", 0.5, 0.5, 0.5]], "relaxed_in": "r²SCAN+rVV10", "before_relaxation": {"source": "a calculated one from the Alexandria database", "space_group": "Fm-3m", "cell": {"a": 8.098}, "sites": [["Rb", "4a", 0, 0, 0], ["K", "8c", 0.25, 0.25, 0.25], ["P", "4b", 0.5, 0.5, 0.5]]}}, "notes_on_the_results": {"notes": ["An estimate puts this formula's other structure higher. It rests on a stored DFT result in the DFT code's r²SCAN, shifted by a fit to the scale of the DFT code's r²SCAN+rVV10. Only the shift depends on a structure that a learned potential relaxed. The nearest is in space group P-6m2, and is estimated to lie about 15 meV per atom higher.", "The relaxed crystal is itself among the listed phases, one built by analogy.", "No moments survive from a start with parallel spins.", "The band gap is indirect, from X to Γ. The least direct gap lies at Γ."], "on_the_method": {"known_error": "On compounds with a large volume per atom in our tests, it missed measured formation enthalpies by 0.06 eV per atom and volumes by 1.7% on average. Its competing phases and elements may have used any of our builds. Put on one zero, their energies agreed within 0.13 meV per atom in nine of ten, but about one magnetic run in fifty ended in another state."}}, "run_times": {"relaxation_and_ground_state": ["The learned potential PET-MAD, first guess at the structure, which DFT may not use (4 atoms): 12 s on 4 vCPUs (Intel Xeon).", "r²SCAN+rVV10 single point, 2 runs (4 atoms): 3 s (7×7×7 k-mesh) and 4 s (4×4×4 k-mesh, spin-polarised) on 4 vCPUs (AMD EPYC).", "r²SCAN+rVV10 relaxation (4 atoms, 4×4×4 k-mesh, 4 steps): 5 s on 4 vCPUs (AMD EPYC).", "r²SCAN+rVV10 single point with band energies, 2 runs (4 atoms, 4×4×4 k-mesh): 3 s (bands at 33 k-points) and 3 s (bands at 6 k-points) on 4 vCPUs (AMD EPYC).", "Together these used 2.0 vCPU-minutes."]}}